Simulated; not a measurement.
{"formula": "BaLaAgS3", "space_group": "Pnma", "property": "band gap", "method": {"name": "HSE06, without phonons or spin–orbit coupling, but for the values that name the coupling", "program": "dft", "known_error": "In our tests on 80 compounds of Cu or Ag, HSE06 missed the measured gap by 0.35 eV on average, and was usually too narrow."}, "caution": "The crystal's structure or ground state is in some doubt; see the notes after the results.", "values": {"band_gap_eV": 2.67, "gap_type": "direct", "valence_top_at": "Γ", "conduction_bottom_at": "Γ", "least_direct_gap_eV": 2.67, "band_gap_with_spin_orbit_eV": 2.67}, "structure": {"cell": {"a": 10.778, "b": 4.237, "c": 13.64}, "sites": [["Ag", "4c", 0.2388, 0.25, 0.2227], ["Ba", "4c", 0.2713, 0.25, 0.4978], ["La", "4c", 0.0109, 0.25, 0.7407], ["S", "4c", 0.0466, 0.25, 0.1171], ["S", "4c", 0.2568, 0.25, 0.8298], ["S", "4c", 0.4208, 0.25, 0.1067]], "relaxed_in": "r²SCAN+rVV10", "starting_structure": "a calculated one from the Open Quantum Materials Database"}, "ground_state": {"method": "r²SCAN+rVV10", "program": "dft", "energy_above_hull_meV_per_atom": 0, "band_gap_eV": 2.14, "magnetic_order": "none"}, "notes_on_the_results": {"notes": ["Spin–orbit coupling doesn't change the gap in r²SCAN on this structure, and so is taken not to change HSE06's.", "The remaining notes are on the crystal's structure and ground state.", "Learned potentials relaxed some other structures of this formula and put them higher, and DFT didn't calculate them, so one may still be lower."]}, "run_times": {"this_property": ["HSE06 single point with band energies (24 atoms, 24 k-points, bands at 5 k-points): 50 s on 32 vCPUs (AMD EPYC).", "r²SCAN single point (24 atoms, 20 k-points): 13 s on 4 vCPUs (AMD EPYC).", "r²SCAN single point (24 atoms, 72 k-points): 14 s on 16 vCPUs (AMD EPYC).", "r²SCAN single point with band energies (24 atoms, 20 k-points, bands at 45 k-points): 21 s on 16 vCPUs (AMD EPYC).", "r²SCAN single point with band energies (24 atoms, 20 k-points, bands at 4 k-points): 22 s on 4 vCPUs (AMD EPYC).", "r²SCAN+SOC single point with band energies (24 atoms, 20 k-points, with a search for the band edges over many further k-points): 31 s on 16 vCPUs (AMD EPYC).", "Together these used 47 vCPU-minutes.", "Of these, the runs added for a study of the band edges with spin–orbit coupling (methods run: r²SCAN, r²SCAN+SOC) used 20 vCPU-minutes.", "A calculation may also rest on runs that weren't added for it."]}}